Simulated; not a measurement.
{"formula": "Cu2CdSiTeSe3", "space_group": "Cm", "property": "point defect", "of": {"defect": "Cr on Cu's site"}, "method": {"name": "DD-RSH-CAM supercell at one k-point, with the atoms held where r²SCAN left them after a search in PBEsol, and corrected for its size", "program": "Our DFT code for the hybrid's energies, with VASP 6.6.1 for the search and the defect's orbitals, our DFT code for the band gap and the permittivities, and pydefect 0.10.1 for the correction", "known_error": "Only four levels of V to Ni in semiconductors were checked, which were 0.5 eV from measured ones on average and up to 1.2. Those checks against measurement, and any on this hybrid's levels in the notes, took its energies from VASP, and weren't repeated with our DFT code's, which are used here."}, "notes": ["Charges from +3 to −3 were calculated, in a supercell of 48 atoms whose images lie 10.7 Å apart. There, at one mean-value k-point, away from Γ, VASP relaxed 43 defect structures with PBEsol, and then, with r²SCAN, the best at each charge that the defect held. A relaxation stops, often at its first step in the second functional, once it is predicted to gain under 4 meV more in the first or 8 meV in the second, and that gain is counted. One that runs out of steps may have up to 50 meV left. The size correction (after Kumagai and Oba) uses a static permittivity of 11.2 to 12.0 by axis.", "Where Cr has a partly filled d or f shell, its levels are less sure, since its structures and spins come from semilocal functionals, and a hybrid too can misplace such a shell.", "Only the nearest neighbours are listed, so longer bonds may be left out.", "The remaining notes are on the crystal's structure and ground state.", "r²SCAN puts Cu's and Ag's filled d levels too high, so such a compound's gap is typically 0.6 to 1.1 eV too narrow, and can close."], "structure": {"cell": {"a": 8.287, "b": 8.237, "c": 6.878, "beta": 126.03}, "sites": [["Cu", "4b", 0, 0.2373, 0], ["Cd", "2a", 0.4943, 0, 0.4776], ["Si", "2a", 0.9767, 0, 0.4798], ["Te", "2a", 0.3524, 0, 0.7599], ["Se", "2a", 0.8913, 0, 0.7448], ["Se", "4b", 0.3576, 0.2779, 0.2237]], "relaxed_in": "r²SCAN", "starting_structure": "a calculated one from the Open Quantum Materials Database"}, "values": {"host_band_gap_eV": 1.78, "stable_charges": [1, 0], "transition_levels": [{"charges": "+1/0", "above_valence_band_eV": 1.18, "below_conduction_band_eV": 0.6}]}, "ground_state": {"method": "r²SCAN", "program": "our DFT code", "energy_above_hull_meV_per_atom": 21, "magnetic_order": "none"}, "notes_on_the_results": {"notes": ["VASP then ran DD-RSH-CAM on five of the defect's structures and on the perfect cell, with the atoms held. Those are the states that were stable in r²SCAN or might become so, with any other spin that lay lowest in PBEsol but that neither of the two could hold, and the hybrid hasn't tested any other charge. The valence-band top is the perfect cell's highest level, moved by r²SCAN's step from its k-point to the true top, and the gap of 1.8 eV is DD-RSH-CAM's by our DFT code. These values leave out spin–orbit coupling, which narrows the ground state's gap by 0.06 eV. DD-RSH-CAM's share of exact exchange falls from 100% at short range to 11% at long range, which is the inverse of the crystal's electronic permittivity, and is half way between at 0.4 Å. In our tests DD-RSH-CAM gives Cu₂O its measured gap, but makes those of CuCl, CuBr and CuI 0.5 to 0.8 eV too wide. Our DFT code then ran each of VASP's DD-RSH-CAM supercells again, with its own PAW files, starting from VASP's spins, and sought no other spin. The hybrid's energies and forces, the potentials for its size corrections and the perfect cell's levels are all our DFT code's. VASP's runs give only the shapes and heights of the defect's orbitals, which decide whether a state counts, and the atoms' shares of the spin.", "As the Fermi level rises through the gap, the defect's charge goes from +1 to 0. (+1/0) lies 1.18 eV above the valence-band top and 0.60 eV below the conduction-band bottom. No negative state was found to be stable in the gap.", "Counting from the valence-band top, the study from r²SCAN's energies, in HSE06's gap of 1.4 eV, has (+1/0) at 0.78 eV. That puts (+1/0) 0.60 eV below HSE06's conduction-band bottom.", "At a charge of +1, with four unpaired electrons and 96% of the atoms' spin on one Cr, it has 3 Se at 2.50 to 2.56 Å and 1 Te at 2.71 Å, where Cu had 3 Se at 2.43 Å and 1 Te at 2.56 Å. At a charge of 0, with five unpaired electrons and 95% of the atoms' spin on one Cr, it has 3 Se at 2.52 to 2.55 Å and 1 Te at 2.73 Å, where Cu had 3 Se at 2.43 Å and 1 Te at 2.56 Å.", "In DD-RSH-CAM some of the charge is in a band at a charge of +3, −1 and −2, so those are left out."]}, "run_times": {"this_property": ["Our DFT code, r²SCAN DFPT permittivity and Born charges with their ground state (8 atoms, 200 k-points, further k-points of its own for the field's response): 1.9 min on 16 vCPUs (AMD EPYC).", "Our DFT code, RPA@r²SCAN dielectric matrix at one q-point with its ground state (8 atoms, 4 k-points, 792 empty bands, 150 eV screening cutoff): 29 s on 16 vCPUs (AMD EPYC).", "Our DFT code, DD-RSH-CAM single point (8 atoms, 75 k-points): 93 s on 16 vCPUs (AMD EPYC).", "Our DFT code, DD-RSH-CAM's screened stand-in single point with band energies (8 atoms, 75 k-points, bands at 3 k-points): 3.9 min on 16 vCPUs (Intel Xeon Platinum 8259CL).", "Our DFT code, r²SCAN single point (8 atoms, 60 k-points): 6 s on 4 vCPUs (AMD EPYC 9R45).", "Our DFT code, HSE06 single point with band energies (8 atoms, 75 k-points, bands at 3 k-points): 87 s on 16 vCPUs (Intel Xeon 6975P-C).", "Our DFT code, r²SCAN single point with band energies (8 atoms, 5×5×5 k-mesh, bands at 4 k-points): 13 s on 4 vCPUs (Intel Xeon 6975P-C).", "Our DFT code, r²SCAN DFPT Γ-point phonons, permittivity and Born charges with their ground state (8 atoms, 200 k-points, further k-points of its own for the field's response): 3.0 min on 16 vCPUs (AMD EPYC).", "pydefect, finite-size charge corrections, 55 runs: 2 to 3 s each on 4 vCPUs, summing to 2.3 min.", "Our DFT code, DD-RSH-CAM single point of a supercell, 6 runs (48 atoms, 1 k-point): from 5.5 min to 15 min (spin-polarised) on 4 vCPUs (Intel Xeon), summing to 58 min.", "Its runs, timed or not, include those on the perfect crystal, and the semilocal search for the defect's structures."]}}